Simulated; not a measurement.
{"formula": "CaMgZn", "space_group": "P-62m", "property": "relaxed structure and formation energy", "method": {"name": "r²SCAN", "program": "dft", "known_error": "On alloys and other crystals with few anions or none in our tests, it missed measured formation enthalpies by 0.05 eV per atom and volumes by 1.5% on average. Its competing phases and elements may have used any of our builds. Put on one zero, their energies agreed within 0.13 meV per atom in nine of ten, but about one magnetic run in fifty ended in another state."}, "notes": ["A learned potential took the relaxation's first steps, and DFT finished it. No distortion of lower symmetry was looked for, except any that an order of spins or orbitals brings, so the crystal may be unstable against one.", "The hull is built from a list of measured and predicted phases of these elements, in the same method. Most of those were relaxed by a learned potential and then loosely by DFT, which in a few left the potential's cell as it was.", "The states at the Fermi level are averaged over about 0.1 eV.", "A label such as Zn1 counts that element's sites, in the structure's order.", "The formation energy is relative to fcc Ca, hcp Mg and hcp Zn."], "values": {"formation_energy_eV_per_atom": -0.206, "energy_above_hull_meV_per_atom": 18, "cohesive_energy_eV_per_atom": 1.96, "band_gap_eV": 0.0, "states_at_fermi_level_per_eV_per_atom": 0.7, "unenhanced_sommerfeld_coefficient_mJ_per_K2_per_mol_of_atoms": 1.65, "density_g_per_cm3": 2.94, "volume_Å3_per_atom": 24.42, "magnetic_order": "none", "dimensions_of_bonding": 3, "is_polar": false, "nearest_neighbours_Å": {"Mg–Zn": 2.83, "Ca–Zn": 3.15}, "neighbours": {"Ca": "5 Zn (4 at 3.15 and 1 at 3.19 Å) and 6 Mg (2 at 3.41 and 4 at 3.49 Å)", "Mg": "4 Zn (2 at 2.83 and 2 at 2.99 Å), 2 Mg at 3.25 Å and 6 Ca (2 at 3.41 and 4 at 3.49 Å)", "Zn1": "6 Mg at 2.83 Å and 3 Ca at 3.19 Å", "Zn2": "3 Mg at 2.99 Å and 6 Ca at 3.15 Å"}, "lowest_mixture_of_other_formulas": [{"formula": "CaMg2", "space_group": "P6_3/mmc", "share_of_atoms": 0.5, "formation_energy_eV_per_atom": -0.131, "structure_is_from": "the Materials Project"}, {"formula": "CaZn2", "space_group": "Imma", "share_of_atoms": 0.5, "formation_energy_eV_per_atom": -0.318, "structure_is_from": "the Materials Project"}], "energy_above_that_mixture_meV_per_atom": 18}, "structure": {"cell": {"a": 7.73, "c": 4.247}, "sites": [["Ca", "3f", 0.4123, 0, 0], ["Mg", "3g", 0.7575, 0, 0.5], ["Zn", "1a", 0, 0, 0], ["Zn", "2d", "1/3", "2/3", 0.5]], "relaxed_in": "r²SCAN", "before_relaxation": {"source": "a calculated one from the Open Quantum Materials Database", "space_group": "P-62m", "cell": {"a": 7.735, "c": 4.268}, "sites": [["Ca", "3f", 0.4124, 0, 0], ["Mg", "3g", 0.7566, 0, 0.5], ["Zn", "1a", 0, 0, 0], ["Zn", "2d", "1/3", "2/3", 0.5]]}}, "notes_on_the_results": {"notes": ["Another structure of this formula, one from Alexandria in space group Pnma, lies 1 meV per atom below the crystal, which counts as a tie, and has nearly the same volume.", "No lower state came from starting with parallel or opposed spins."]}, "run_times": {"relaxation_and_ground_state": ["The learned potential PET-MAD, first guess at the structure, which DFT may not use (9 atoms): 14 s on 4 vCPUs (Intel Xeon).", "r²SCAN single point, 10 runs (9 atoms): from 15 s (250 k-points, light settings) to 42 s (588 k-points) on 4 vCPUs (Intel Xeon), summing to 5.0 min.", "r²SCAN single point, 3 runs (18 atoms, spin-polarised, light settings): from 7 s (5×5×5 k-mesh) to 31 s (162 k-points) on 16 vCPUs, summing to 45 s.", "r²SCAN relaxation (9 atoms, 225 k-points, 9 steps): 47 s on 4 vCPUs (Intel Xeon).", "r²SCAN relaxation (9 atoms, 588 k-points, 6 steps): 22 s on 16 vCPUs (Intel Xeon).", "r²SCAN single point with band energies (9 atoms, 225 k-points, bands at 120 k-points): 11 s on 16 vCPUs (Intel Xeon).", "Together these used 45 vCPU-minutes."]}}